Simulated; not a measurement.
{"formula": "Sc4MgCo3", "space_group": "P4/mmm", "property": "optical response and colour of a metal", "method": {"name": "r²SCAN", "program": "dft", "known_error": "In our tests on 21 metals, its reflectance near 633 nm missed the measured one by 4 percentage points in the median, but by 19 to 28 in copper, TiN and AuAl₂, and in an earlier test by 38 in VN."}, "notes": ["The spectrum is that of independent particles, without local fields or spin–orbit coupling. The free electrons' damping isn't calculated, but taken as 0.1 eV. The transitions between bands are smeared by 0.1 eV, and their lifetimes, which would smooth peaks and dips, are left out.", "A reflectance is a flat surface's at normal incidence, and the colour is that of its mirror reflection in daylight. They and ε are means over polarisations. The film is free-standing and has that mean ε, and the sunlight is AM1.5G. The sphere is far smaller than the wavelength, and a value for a range is a mean over photon energy. The dip is the lowest clear local minimum from 390 to 750 nm, and its place is only rough.", "These are the figures of the magnetic order that is given, and can change much with that order. The plasma energy and colour can be far off if the moments are false.", "The lowest plasmon is taken as the first energy at which ε₁ rises through zero with an ε₂ under 2, or under 5 if that zero is sharp. The strongest peak of energy loss can lie far higher. Over 8 eV ε₁ often grazes zero, so the plasmon can be many eV wide, and another zero could have counted. Its energy hasn't been tested against measurement.", "The remaining notes are on the crystal's structure and ground state.", "r²SCAN puts the magnetic metals Cr, Fe and Co too low in energy beside many of their compounds, so one that has been made can seem unstable, most of all where that element is among its competing phases.", "r²SCAN can give a metal moments that are too large, or that the real one lacks, and can choose the wrong order."], "structure": {"cell": {"a": 3.164, "c": 14.119}, "sites": [["Sc", "2g", 0, 0, 0.1702], ["Sc", "2g", 0, 0, 0.3894], ["Mg", "1c", 0.5, 0.5, 0], ["Co", "1d", 0.5, 0.5, 0.5], ["Co", "2h", 0.5, 0.5, 0.2732]], "relaxed_in": "r²SCAN", "starting_structure": "a guess, made by putting other elements into another crystal's structure, and relaxing or resizing it with learned potentials"}, "values": {"unscreened_plasma_energy_of_free_electrons_eV": 3.68, "least_unscreened_plasma_energy_over_polarisations_eV": 3.19, "polarisation_of_plasmon_and_onset": "across c", "lowest_plasmon_eV": 13.21, "interband_onset_eV": null, "reflectance_percent": {"450 nm": 50, "550 nm": 47, "633 nm": 46, "650 nm": 46}, "permittivity_at_633_nm": {"ε1": 4.5, "ε2": 16}, "dip_in_reflectance": {"wavelength_nm": 580, "reflectance_percent": 45}, "interband_ε2": {"0.5 eV": 33, "0.75 eV": 23, "1 eV": 29, "1.25 eV": 20, "1.5 eV": 19, "2 eV": 16, "3 eV": 14, "5 eV": 8.6}, "colour_CIELAB": {"L*": 74, "a*": -1, "b*": -3, "C*": 3}, "sunlight_absorbed_by_an_opaque_piece_percent": 48, "daylight_through_a_10_nm_film_percent": 27, "width_of_hyperbolic_range_eV": 0.0, "absorption_of_a_small_sphere_in_water_um2_per_um3": {"400 to 700 nm": 14, "700 to 1350 nm": 6.7}, "mean_interband_ε2_from_800_to_2500_nm": 24}, "ground_state": {"method": "r²SCAN", "program": "dft", "energy_above_hull_meV_per_atom": 1, "magnetic_order": "ferromagnetic"}, "notes_on_the_results": {"notes": ["The free electrons' plasma energy is 3.68 eV (3.9 across c and 3.2 along c). The plasmon is given for light polarised across c, where the crystal conducts best. That polarisation's ε₁ first rises through zero at 0.71 eV, but with an ε₂ of 21 that is too damped to count as a plasmon. The lowest zero that is sharp, or has little loss, is the plasmon at 13.21 eV.", "For light polarised across c, the ε₂ of the transitions between bands is already over 1 at 0.3 eV, the lowest energy that is looked at, so no onset is given. A clear window, in which it stays under 1 just above the plasmon, is looked for only where the plasmon lies under 5 eV.", "At 633 nm, depending on the polarisation, it reflects 45% across c and 48% along c, a contrast of 3 points.", "The absorption of a small sphere of it in water has no strong, clear peak between 0.5 and 5 eV, but rises to 62 μm² per μm³ by 5 eV. The sphere's plasmon needs ε₁ near −3.5 and a small ε₂.", "From 3.93 eV to 4.36 eV, ε₁ is negative for one polarisation and positive for another, and that is the widest of several such stretches. But to count as hyperbolic it has to be larger in size than ε₂ in both, and no such range is 0.05 eV wide. Within that stretch it comes nearest at 4.04 eV, where ε is −1.4 + 11i across c and 0.95 + 9.3i along c."]}, "run_times": {"this_property": ["r²SCAN single point with independent-particle optics (8 atoms, 676 k-points, 338-point k-mesh for the optics, 132 bands, k·p interpolation between the k-points, spin-polarised): 2.5 min on 4 vCPUs (AMD EPYC)."]}}